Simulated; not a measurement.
{"material": "Zn(0001) on NiSi₂(111) (fluorite structure)", "family": "metal films on silicides and a germanide", "design": {"metal": "Zn(0001)", "substrate": "NiSi2(111)"}, "interface": "Zn(0001) on NiSi₂(111) (fluorite structure)", "metal_structure": "hcp", "model": "A clean film on a clean face, at 0 K. It is strained to a common cell with at least six of its atoms to a layer, and never to a smaller one or a multiple of that, even where the two lattices match, so it usually meets the face at many different sites. The work of adhesion is the work to part them, or twice the metal's surface energy if that is less. The contact angle follows from it by the Young–Dupré equation.", "method": "r²SCAN+rVV10 with PAW at 450 eV, in the DFT code. The learned potential PET-MAD searched for the face's reconstruction and the film's placing, and DFT relaxed the lowest that it found, with the ceramic's lower half held and the film's outer layers rigid. There is no dipole correction. Each material's crystal and surface energy, and an insulator's band edges, were calculated once beforehand, and aren't among this design's timed runs.", "check_against_measurements": {"summary": "No measurement of wetting was found for these crystals, so the values are unchecked. On insulating oxides and halides, the same method's changes were 0.73 J/m² off, against 0.84 for predicting none.", "properties": {}}, "known_limit": "The work to part is the strained film's, while the metal's surface energy is the unstrained one. The contact angle, the cap on the work of adhesion and any interface energy therefore mix the two, and may be biased where the strain changes the film's area by over 5%, as it does in this cell. The size of that bias wasn't calculated.", "caution": "Some of these results are doubtful; see the notes after them.", "work_of_adhesion_J_per_m2": 1.15, "work_to_part_J_per_m2": 1.41, "work_to_part_before_sides_relax_J_per_m2": 1.95, "work_to_part_by_PET_MAD_J_per_m2": 1.33, "given_back_as_sides_relax_J_per_m2": {"film": 0.49, "ceramic": 0.04}, "contact_angle_degrees": 0, "metal_surface_energy_J_per_m2": 0.58, "ceramic_surface_energy_mean_of_both_faces_J_per_m2": 1.33, "first_layer_above_highest_ceramic_atom_angstrom": 2.29, "first_layer_to_nearest_ceramic_atom": {"Zn–Si": {"least_angstrom": 2.61, "mean_angstrom": 2.8, "film_atoms": 9, "film_atoms_near_the_least": 6, "near_means_within_angstrom": 0.35}, "Zn–Ni": {"least_angstrom": 2.55, "mean_angstrom": 3.42, "film_atoms": 9, "film_atoms_near_the_least": 3, "near_means_within_angstrom": 0.35}}, "in_the_top_angstrom_of_a_cell_of_the_bare_face": "1 Si and 1 Ni", "area_angstrom2": 50.1, "film_principal_strains": [-0.0318, -0.0318], "angle_as_laid_between_film_shortest_in_plane_bond_and_face_shortest_repeat_degrees": 0.0, "k_mesh": [4, 4, 1], "crystals": ["NiSi₂ is indexed in Fm-3m, with a = 5.376 Å, as DFT relaxed it. It started from the Crystallography Open Database's entry 1537763, which PET-MAD relaxed first."], "structure_relaxed_by_PET_MAD": {"cell_angstrom": [[7.603, 0.0, 0.0], [3.802, 6.584, 0.0], [0.0, 0.0, 28.89]], "elements": ["Si", "Si", "Si", "Si", "Ni", "Ni", "Ni", "Ni", "Si", "Si", "Si", "Si", "Si", "Si", "Si", "Si", "Ni", "Ni", "Ni", "Ni", "Si", "Si", "Si", "Si", "Si", "Si", "Si", "Si", "Ni", "Ni", "Ni", "Ni", "Si", "Si", "Si", "Si", "Zn", "Zn", "Zn", "Zn", "Zn", "Zn", "Zn", "Zn", "Zn", "Zn", "Zn", "Zn", "Zn", "Zn", "Zn", "Zn", "Zn", "Zn", "Zn", "Zn", "Zn", "Zn", "Zn", "Zn", "Zn", "Zn", "Zn", "Zn", "Zn", "Zn", "Zn", "Zn", "Zn", "Zn", "Zn", "Zn"], "positions_angstrom": [[3.792, 2.19, 5.5], [5.692, 5.482, 5.5], [7.593, 2.19, 5.5], [9.494, 5.482, 5.5], [1.894, 1.094, 6.205], [3.795, 4.387, 6.205], [5.696, 1.094, 6.205], [7.597, 4.387, 6.205], [11.399, 6.582, 6.907], [9.498, 3.289, 6.907], [7.597, 6.582, 6.907], [5.696, 3.289, 6.907], [1.898, 1.096, 8.491], [3.799, 4.388, 8.491], [5.7, 1.096, 8.491], [7.601, 4.388, 8.491], [0.0, 0.0, 9.264], [1.901, 3.292, 9.264], [3.802, 0.0, 9.264], [5.702, 3.292, 9.264], [3.801, 2.194, 10.053], [5.704, 5.485, 10.019], [7.602, 2.196, 10.019], [9.502, 5.485, 10.019], [11.408, 6.584, 11.609], [9.508, 3.29, 11.625], [7.605, 6.584, 11.624], [5.703, 3.292, 11.625], [3.804, 2.192, 12.364], [5.702, 5.488, 12.305], [7.604, 2.192, 12.305], [9.508, 5.486, 12.305], [1.88, 1.085, 13.159], [3.804, 4.414, 13.158], [5.727, 1.084, 13.152], [7.605, 4.389, 13.207], [13.906, 8.039, 15.563], [13.247, 5.534, 14.775], [15.206, 10.297, 15.561], [11.404, 8.696, 14.778], [9.573, 5.539, 14.775], [12.738, 10.217, 16.367], [16.5, 8.042, 15.548], [15.212, 5.949, 16.38], [17.673, 10.208, 16.371], [13.94, 9.522, 18.602], [12.668, 7.337, 17.984], [11.394, 5.128, 17.965], [11.396, 9.469, 18.653], [10.12, 7.337, 17.97], [8.915, 5.167, 18.656], [16.456, 9.523, 18.606], [15.197, 7.34, 18.618], [13.877, 5.167, 18.643], [13.93, 8.07, 21.019], [12.663, 5.875, 21.019], [15.197, 10.264, 21.019], [11.396, 8.07, 21.019], [10.129, 5.875, 21.019], [12.663, 10.264, 21.019], [16.465, 8.07, 21.019], [15.197, 5.875, 21.019], [17.732, 10.264, 21.019], [13.93, 9.533, 23.39], [12.663, 7.338, 23.39], [11.396, 5.143, 23.39], [11.396, 9.533, 23.39], [10.129, 7.338, 23.39], [8.862, 5.143, 23.39], [16.465, 9.533, 23.39], [15.197, 7.338, 23.39], [13.93, 5.143, 23.39]]}, "structure_relaxed_by_DFT": {"cell_angstrom": [[7.603, 0.0, 0.0], [3.802, 6.584, 0.0], [0.0, 0.0, 28.89]], "elements": ["Si", "Si", "Si", "Si", "Ni", "Ni", "Ni", "Ni", "Si", "Si", "Si", "Si", "Si", "Si", "Si", "Si", "Ni", "Ni", "Ni", "Ni", "Si", "Si", "Si", "Si", "Si", "Si", "Si", "Si", "Ni", "Ni", "Ni", "Ni", "Si", "Si", "Si", "Si", "Zn", "Zn", "Zn", "Zn", "Zn", "Zn", "Zn", "Zn", "Zn", "Zn", "Zn", "Zn", "Zn", "Zn", "Zn", "Zn", "Zn", "Zn", "Zn", "Zn", "Zn", "Zn", "Zn", "Zn", "Zn", "Zn", "Zn", "Zn", "Zn", "Zn", "Zn", "Zn", "Zn", "Zn", "Zn", "Zn"], "positions_angstrom": [[3.792, 2.19, 5.5], [5.692, 5.482, 5.5], [7.593, 2.19, 5.5], [9.494, 5.482, 5.5], [1.894, 1.094, 6.205], [3.795, 4.387, 6.205], [5.696, 1.094, 6.205], [7.597, 4.387, 6.205], [11.399, 6.582, 6.907], [9.498, 3.289, 6.907], [7.597, 6.582, 6.907], [5.696, 3.289, 6.907], [1.898, 1.096, 8.491], [3.799, 4.388, 8.491], [5.7, 1.096, 8.491], [7.601, 4.388, 8.491], [0.0, 0.0, 9.264], [1.901, 3.292, 9.264], [3.802, 0.0, 9.264], [5.702, 3.292, 9.264], [3.799, 2.193, 10.082], [5.705, 5.483, 10.044], [7.601, 2.2, 10.043], [9.496, 5.483, 10.042], [11.402, 6.583, 11.59], [9.496, 3.292, 11.624], [7.598, 6.578, 11.624], [5.7, 3.292, 11.624], [3.798, 2.194, 12.384], [5.704, 5.484, 12.32], [7.6, 2.198, 12.319], [9.498, 5.484, 12.316], [1.886, 1.09, 13.113], [3.8, 4.406, 13.107], [5.715, 1.089, 13.107], [7.604, 4.39, 13.183], [13.894, 8.027, 15.642], [12.874, 5.73, 14.829], [15.2, 10.28, 15.616], [11.396, 8.289, 14.828], [9.916, 5.729, 14.821], [12.68, 10.236, 15.966], [16.497, 8.032, 15.614], [15.201, 5.871, 15.964], [17.714, 10.23, 15.981], [13.95, 9.517, 18.197], [12.674, 7.326, 18.202], [11.409, 5.146, 18.249], [11.414, 9.502, 18.324], [10.154, 7.32, 18.244], [8.89, 5.14, 18.302], [16.473, 9.518, 18.256], [15.21, 7.334, 18.191], [13.93, 5.145, 18.321], [13.944, 8.058, 20.706], [12.676, 5.864, 20.706], [15.211, 10.253, 20.706], [11.409, 8.058, 20.706], [10.142, 5.864, 20.706], [12.676, 10.253, 20.706], [16.478, 8.058, 20.706], [15.211, 5.864, 20.706], [17.745, 10.253, 20.706], [13.944, 9.522, 23.076], [12.676, 7.327, 23.076], [11.409, 5.132, 23.076], [11.409, 9.522, 23.076], [10.142, 7.327, 23.076], [8.875, 5.132, 23.076], [16.478, 9.522, 23.076], [15.211, 7.327, 23.076], [13.944, 5.132, 23.076]]}, "work_of_adhesion_is_capped": "The calculated work to part is larger than the metal's own work of cohesion, so the work of adhesion is the latter. The work to part is the interface's, and a margin of under about 0.1 J/m² doesn't settle which would break first.", "notes_on_the_results": {"warnings": ["The first layer has been pulled out of shape. For 3 of its 9 Zn, the nearest atom of the film's other layers is 3.68 to 3.70 Å away, against 2.79 Å as it was laid. Parting the film just behind that layer wasn't calculated.", "In every placing that PET-MAD tried, some atom left its layer, so this interface is not abrupt."]}, "run_times": ["search of a film's placings with PET-MAD (72 atoms): 108 s on 16 vCPUs (AMD EPYC).", "r²SCAN+rVV10 relaxation of a slab, 5 runs (36 to 72 atoms): 35 to 404 s each on 16 vCPUs (AMD EPYC)."]}